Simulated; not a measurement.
{"material": "amorphous Ga₂₈Se₇₂", "nominal_atomic_percent": {"Ga": 28.0, "Se": 72.0}, "how_its_cells_were_made": "A learned potential (a NEP) cooled 6 melts of about 100 atoms (starting temperature 1200 K) at 0.7 K/ps, under 0.3 GPa, and another, PET-MAD, annealed them. VASP, in r²SCAN+rVV10 without spin, then relaxed each glass's atoms and volume at 0 K. The melts were cooled under a load, which was chosen to bring six trial glasses near their measured densities. So fast a quench leaves more disorder than a real glass has, and the composition may really crystallise or unmix.", "cells": 6, "density": {"method": "The volume that VASP's r²SCAN+rVV10 gave after the learned potential's quench.", "known_error": "It was about 4% under the measured density in 32 chalcogenide glasses and films.", "g_per_cm3": 4.58}, "thermal_conductivity": {"method": "Calculated by the harmonic theory of Allen and Feldman, in r²SCAN+rVV10 without spin, by our plane-wave PAW DFT code. That relaxed each cell's atoms again at its volume, to 0.003 eV/Å, and found its force constants by perturbation theory, at 420 eV and Γ. They were interpolated to 4×4×4 wavevectors. The long-ranged forces of the Born charges are left out in every cell, where the filled and empty levels at that k-point, which may be a defect's, lie within 0.5 eV, and the levels there are smeared by 0.05 eV. A mode's diffusivity sums its couplings to the others by the heat flux, and we gave that sum's delta function a Gaussian's standard deviation of 0.39 to 0.42 meV, which is four spacings of the lower half of the modes. The modes have Bose–Einstein statistics, and the structure is frozen at every temperature. Anharmonicity, the long free paths of sound waves, any electrons' heat and a film's interfaces are left out.", "known_error": "It usually reads low, and it failed its check on changes. For about 35 chalcogenide glasses and films at room temperature, it gave a median of about 0.75 of the measured value, and 0.6 to 1.15 for eight in ten. Most bulk selenides read about 0.7, as did Ge₂Sb₂Te₅, the best-measured film, while one laboratory's films and two Te-rich glasses mostly read high. It followed the changes among bulk Ge–Ga–Se glasses, but among like tellurides it did worse than assuming none. Other temperatures are unchecked, and many such glasses soften or crystallise below 600 K.", "numerical_tests": "In tests on about ten chalcogenide cells, another k-point moved the value at 300 K by up to 4%, and the recommended 500 eV by about 1% at most. Leaving out the Born charges' forces lowered it by 2 to 6%. VASP's force constants, with our own sum, gave 7% more in one cell. Twice the atoms moved GeSe₂'s by −1 ± 3%.", "cautions": ["Some of these results are doubtful; see the notes after them."], "at_300_k_w_per_m_k": 0.171, "its_standard_error_over_the_cells": 0.005, "by_cell_at_300_k_w_per_m_k": {"1": 0.178, "2": 0.169, "3": 0.179, "4": 0.157, "5": 0.186, "6": 0.159}, "thermal_diffusivity_at_300_k_mm2_per_s": 0.121, "by_temperature_w_per_m_k": {"100 K": 0.152, "150 K": 0.163, "200 K": 0.168, "250 K": 0.17, "300 K": 0.171, "400 K": 0.173, "500 K": 0.173, "600 K": 0.174}, "notes_on_the_results": {"cautions": ["In cell 3, some interpolated modes away from Γ are imaginary, and are left out."]}}, "minimum_thermal_conductivity": {"method": "Cahill and Pohl's formula, for comparison, with the speeds of sound from Voigt's averages of VASP's r²SCAN+rVV10 elastic constants. For those a learned potential proposed how the ions follow a strain.", "known_error": "It reads high. For about 35 chalcogenides, the value at 300 K was a median 1.3 times the measured one, and 1.1 to 2.1 for eight in ten. Such cells' Young's moduli average about 14% under the measured ones, so the speeds are probably a little low.", "longitudinal_and_transverse_speeds_km_per_s": [2.6, 1.43], "at_300_k_w_per_m_k": 0.33, "at_high_temperature_w_per_m_k": 0.33}, "thermodynamics": {"method": "Our harmonic sums over the same r²SCAN+rVV10 modes of our DFT code, at constant volume.", "known_error": "They weren't checked against measurements. They leave out anharmonicity, expansion, the glass transition and the configurational entropy.", "heat_capacity_j_per_g_k": {"100 K": 0.224, "150 K": 0.269, "200 K": 0.291, "250 K": 0.303, "300 K": 0.31, "400 K": 0.317, "500 K": 0.32, "600 K": 0.322}, "vibrational_entropy_at_300_k_j_per_k_and_mole_of_atoms": 39.8, "zero_point_energy_mev_per_atom": 27.2}, "vibrations": {"method": "Our sums over the same harmonic r²SCAN+rVV10 modes and Allen–Feldman diffusivities of our DFT code, with the cells pooled. A participation ratio is 1 where all atoms share a mode's energy equally.", "known_error": "They weren't checked against measurements. In four cells of various glasses, VASP's wavenumbers agreed within about 5 cm⁻¹ (root mean square). So small a cell describes the lowest band poorly, and overstates a localised mode's participation ratio.", "columns": ["per cent of the modes", "their mean diffusivity in mm²/s", "per cent of the conductivity at 300 K", "their mean participation ratio at Γ"], "by_wavenumber_per_cm": {"0 to 20": [1.5, 0.624, 8.2, 0.27], "20 to 40": [6.9, 0.326, 19.5, 0.41], "40 to 60": [9.6, 0.243, 20.4, 0.45], "60 to 80": [11.5, 0.183, 18.2, 0.48], "80 to 100": [11.0, 0.14, 13.2, 0.47], "100 to 120": [8.2, 0.103, 7.2, 0.42], "120 to 140": [4.7, 0.058, 2.3, 0.28], "140 to 160": [2.2, 0.016, 0.3, 0.12], "160 to 180": [5.6, 0.036, 1.7, 0.18], "180 to 200": [5.8, 0.032, 1.5, 0.18], "200 to 220": [6.0, 0.032, 1.6, 0.2], "220 to 240": [6.8, 0.034, 1.8, 0.22], "240 to 260": [7.6, 0.036, 2.1, 0.21], "260 to 280": [7.7, 0.026, 1.5, 0.16], "280 to 300": [3.9, 0.016, 0.5, 0.09], "300 to 320": [1.0, 0.005, 0.0, 0.05]}}, "run_times": ["r²SCAN+rVV10 relaxation, perturbation theory and Allen–Feldman sums in our DFT code, 6 runs (100 atoms): 2,578 to 3,828 s each on 16 vCPUs (AMD EPYC)."]}